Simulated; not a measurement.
{"formula": "Ba3CaIr2O9", "space_group": "C2/c", "property": "phonon spectrum", "method": {"name": "harmonic phonons by finite displacements in r²SCAN", "program": "The DFT code for the forces and phonopy 4.13 for the interpolation, with our own scripts for the force constants and sums", "known_error": "In our tests on crystals that r²SCAN makes magnetic metals, the highest optical frequency at Γ, without any longitudinal shift, was typically 4% from the measured one and at worst 19% (12 crystals), but it gave a stable ferromagnet (hcp Co) a large imaginary mode in two programs."}, "notes": ["The force constants are from frozen waves at 6 distinct wavevectors, on a superlattice that is at least 11 Å across. The softest waves were calculated again with more k-points.", "The electrons are smeared by 0.15 eV, which weakens any anomaly that comes from the Fermi surface.", "The sums over the modes are given whether or not the crystal survives to each temperature, and leave out anharmonicity, thermal expansion, the electrons' part and the spins' part.", "The k-points can move a metal's low modes far: in our tests a denser mesh raised one by half in one metal, and made a large imaginary one real in another.", "The spectrum is that of this magnetic state, and weak moments that the real metal lacks could hide an instability.", "An instability that the Fermi surface causes between the calculated wavevectors could be missed, as could a weak one to a uniform strain.", "The Debye temperature is that of a Debye spectrum with the same mean frequency, and can lie far from the usual one, which rests on the sound waves.", "The dispersion's lines are in the reciprocal axes of the conventional cell, and run from Γ up to the wave that doubles the primitive cell. A point with * is interpolated, which is least sure for the lowest branches, and can make a real mode imaginary.", "Wavevectors q are in the reciprocal axes of the conventional cell.", "The values leave out spin–orbit coupling.", "The remaining notes are on the crystal's structure and ground state.", "The crystal's structure is within 0.1 Å of space group P6_3/mmc.", "Without a U, r²SCAN can turn an insulating oxide or halide with moments into a metal.", "The magnetic orders were compared without spin–orbit coupling, which is strong on Ir, and can change which is lowest.", "r²SCAN can give a metal moments that are too large, or that the real one lacks, and can choose the wrong order."], "caution": "Some of these results are doubtful; see the notes after them.", "structure": {"cell": {"a": 5.895, "b": 10.217, "c": 14.572, "beta": 90.3}, "sites": [["Ba", "4e", 0, -0.0001, 0.25], ["Ba", "8f", 0.001, 0.3333, 0.5863], ["Ca", "4a", 0, 0, 0], ["Ir", "8f", 0.0022, 0.3332, 0.1638], ["O", "4e", 0, 0.4886, 0.25], ["O", "8f", 0.0041, 0.1795, 0.0882], ["O", "8f", 0.2268, 0.4103, 0.4131], ["O", "8f", 0.2334, 0.2554, 0.2515], ["O", "8f", 0.2354, 0.4104, 0.09]], "relaxed_in": "r²SCAN", "starting_structure": "a calculated one from the Materials Project"}, "values": {"has_imaginary_modes": false, "highest_frequency_cm-1": 781, "optical_frequencies_at_gamma_cm-1": [39, 40, 55, 57, 62, 64, 64, 68, 70, 74, 76, 78, 88, 88, 91, 97, 98, 98, 98, 99, 100, 100, 100, 105, 106, 106, 110, 139, 141, 163, 165, 185, 194, 210, 226, 228, 233, 233, 234, 276, 277, 279, 279, 282, 288, 292, 292, 293, 293, 294, 299, 306, 308, 316, 317, 325, 328, 333, 335, 336, 347, 364, 372, 382, 389, 394, 397, 417, 420, 557, 557, 562, 562, 595, 599, 599, 603, 604, 606, 623, 626, 628, 632, 646, 668, 775, 781], "frequencies_at_zone_boundary_cm-1": {"q = (0, 0, 1/2)": [19, 19, 21, 21, 52, 52, 61, 61, 67, 67, 72, 72, 83, 83, 84, 84, 87, 87, 91, 91, 95, 95, 97, 97, 99, 99, 103, 103, 104, 104, 151, 151, 153, 153, 199, 199, 214, 214, 230, 230, 231, 231, 278, 278, 279, 279, 287, 287, 291, 291, 294, 294, 295, 295, 311, 311, 312, 312, 329, 329, 331, 331, 339, 339, 374, 374, 386, 386, 391, 391, 418, 418, 557, 557, 562, 562, 598, 598, 599, 599, 604, 604, 626, 626, 629, 629, 658, 658, 778, 778], "q = (1/2, 1/2, 0)": [59, 61, 64, 64, 66, 69, 70, 74, 75, 78, 78, 83, 83, 84, 84, 85, 86, 87, 93, 95, 97, 97, 101, 103, 110, 113, 121, 123, 132, 134, 163, 176, 192, 204, 211, 214, 214, 216, 218, 235, 250, 255, 263, 266, 270, 273, 275, 279, 279, 288, 290, 294, 309, 310, 311, 312, 313, 317, 321, 331, 344, 345, 347, 350, 370, 374, 378, 395, 408, 411, 419, 425, 556, 557, 558, 559, 570, 598, 602, 603, 606, 612, 612, 630, 641, 642, 649, 665, 733, 748], "q = (1/2, 1/2, 1/2)": [60, 62, 64, 64, 68, 68, 71, 72, 73, 77, 80, 82, 82, 84, 84, 85, 85, 88, 88, 89, 99, 99, 106, 106, 111, 112, 125, 126, 132, 134, 162, 163, 199, 200, 208, 208, 223, 223, 235, 237, 238, 239, 265, 267, 274, 276, 281, 281, 284, 284, 287, 287, 309, 310, 311, 311, 314, 318, 321, 322, 343, 345, 354, 355, 369, 370, 386, 387, 409, 409, 423, 424, 556, 556, 558, 558, 583, 585, 599, 600, 619, 620, 624, 624, 627, 630, 660, 660, 741, 741]}, "dispersion_cm-1": {"(ζ, 0, 0)": {"ζ = 0": [0, 0, 0, 39, 40, 55, 57, 62, 64, 64, 68, 70, 74, 76, 78, 88, 88, 91, 97, 98, 98, 98, 99, 100, 100, 100, 105, 106, 106, 110, 139, 141, 163, 165, 185, 194, 210, 226, 228, 233, 233, 234, 276, 277, 279, 279, 282, 288, 292, 292, 293, 293, 294, 299, 306, 308, 316, 317, 325, 328, 333, 335, 336, 347, 364, 372, 382, 389, 394, 397, 417, 420, 557, 557, 562, 562, 595, 599, 599, 603, 604, 606, 623, 626, 628, 632, 646, 668, 775, 781], "ζ = 1/2*": [56, 60, 63, 65, 66, 68, 70, 73, 76, 80, 81, 82, 82, 84, 85, 87, 88, 89, 89, 93, 98, 103, 104, 108, 110, 110, 118, 124, 131, 133, 173, 176, 184, 206, 206, 208, 210, 216, 217, 238, 246, 254, 266, 268, 270, 273, 277, 280, 288, 290, 292, 302, 304, 306, 308, 311, 312, 320, 327, 329, 339, 342, 343, 350, 371, 375, 377, 398, 408, 411, 415, 425, 550, 554, 562, 562, 574, 584, 598, 600, 606, 621, 625, 631, 641, 641, 650, 657, 735, 747], "ζ = 1": [59, 61, 64, 64, 66, 69, 70, 74, 75, 78, 78, 83, 83, 84, 84, 85, 86, 87, 93, 95, 97, 97, 101, 103, 110, 113, 121, 123, 132, 134, 163, 176, 192, 204, 211, 214, 214, 216, 218, 235, 250, 255, 263, 266, 270, 273, 275, 279, 279, 288, 290, 294, 309, 310, 311, 312, 313, 317, 321, 331, 344, 345, 347, 350, 370, 374, 378, 395, 408, 411, 419, 425, 556, 557, 558, 559, 570, 598, 602, 603, 606, 612, 612, 630, 641, 642, 649, 665, 733, 748]}, "(0, ζ, 0)": {"ζ = 0": [0, 0, 0, 39, 40, 55, 57, 62, 64, 64, 68, 70, 74, 76, 78, 88, 88, 91, 97, 98, 98, 98, 99, 100, 100, 100, 105, 106, 106, 110, 139, 141, 163, 165, 185, 194, 210, 226, 228, 233, 233, 234, 276, 277, 279, 279, 282, 288, 292, 292, 293, 293, 294, 299, 306, 308, 316, 317, 325, 328, 333, 335, 336, 347, 364, 372, 382, 389, 394, 397, 417, 420, 557, 557, 562, 562, 595, 599, 599, 603, 604, 606, 623, 626, 628, 632, 646, 668, 775, 781], "ζ = 1/2*": [32, 41, 54, 59, 63, 64, 65, 70, 71, 74, 76, 76, 81, 85, 86, 88, 91, 92, 92, 94, 97, 98, 100, 102, 105, 106, 108, 110, 111, 118, 154, 165, 166, 191, 200, 204, 214, 218, 220, 234, 236, 244, 273, 274, 275, 280, 281, 283, 284, 287, 292, 301, 301, 304, 306, 309, 314, 319, 321, 332, 334, 336, 338, 359, 361, 378, 382, 394, 395, 405, 416, 421, 556, 557, 560, 561, 582, 593, 599, 602, 607, 617, 625, 627, 631, 637, 646, 661, 756, 766], "ζ = 1": [59, 61, 64, 64, 66, 69, 70, 74, 75, 78, 78, 83, 83, 84, 84, 85, 86, 87, 93, 95, 97, 97, 101, 103, 110, 113, 121, 123, 132, 134, 163, 176, 192, 204, 211, 214, 214, 216, 218, 235, 250, 255, 263, 266, 270, 273, 275, 279, 279, 288, 290, 294, 309, 310, 311, 312, 313, 317, 321, 331, 344, 345, 347, 350, 370, 374, 378, 395, 408, 411, 419, 425, 556, 557, 558, 559, 570, 598, 602, 603, 606, 612, 612, 630, 641, 642, 649, 665, 733, 748]}, "(0, 0, ζ)": {"ζ = 0": [0, 0, 0, 39, 40, 55, 57, 62, 64, 64, 68, 70, 74, 76, 78, 88, 88, 91, 97, 98, 98, 98, 99, 100, 100, 100, 105, 106, 106, 110, 139, 141, 163, 165, 185, 194, 210, 226, 228, 233, 233, 234, 276, 277, 279, 279, 282, 288, 292, 292, 293, 293, 294, 299, 306, 308, 316, 317, 325, 328, 333, 335, 336, 347, 364, 372, 382, 389, 394, 397, 417, 420, 557, 557, 562, 562, 595, 599, 599, 603, 604, 606, 623, 626, 628, 632, 646, 668, 775, 781], "ζ = 1/4*": [7, 8, 29, 33, 33, 58, 59, 63, 66, 66, 70, 70, 74, 76, 81, 87, 89, 91, 95, 95, 97, 97, 99, 99, 100, 101, 101, 101, 105, 107, 143, 144, 159, 161, 189, 201, 207, 225, 229, 231, 232, 233, 277, 277, 279, 281, 282, 289, 291, 292, 293, 293, 294, 297, 308, 309, 314, 315, 327, 328, 333, 334, 335, 344, 367, 377, 380, 390, 393, 394, 417, 420, 557, 557, 562, 562, 596, 598, 599, 602, 603, 606, 624, 627, 628, 631, 650, 665, 776, 780], "ζ = 1/2": [19, 19, 21, 21, 52, 52, 61, 61, 67, 67, 72, 72, 83, 83, 84, 84, 87, 87, 91, 91, 95, 95, 97, 97, 99, 99, 103, 103, 104, 104, 151, 151, 153, 153, 199, 199, 214, 214, 230, 230, 231, 231, 278, 278, 279, 279, 287, 287, 291, 291, 294, 294, 295, 295, 311, 311, 312, 312, 329, 329, 331, 331, 339, 339, 374, 374, 386, 386, 391, 391, 418, 418, 557, 557, 562, 562, 598, 598, 599, 599, 604, 604, 626, 626, 629, 629, 658, 658, 778, 778]}}, "density_of_states": {"bin_width_cm-1": 40, "percent_of_modes": [1, 12, 19, 3, 3, 8, 6, 13, 7, 5, 4, 0, 0, 3, 6, 7, 3, 0, 2, 1]}, "mean_frequency_cm-1": 290, "mean_frequency_by_element_cm-1": {"Ba": 82, "Ca": 270, "Ir": 201, "O": 382}, "debye_temperature_of_the_mean_frequency_K": 557, "widest_gap_cm-1": 123, "branch_groups": [{"branches": 42, "range_cm-1": [0, 256], "kinetic_energy_percent": {"Ba": 43, "O": 34, "Ir": 21}}, {"branches": 30, "range_cm-1": [262, 425], "kinetic_energy_percent": {"O": 76, "Ca": 17}}, {"branches": 16, "range_cm-1": [548, 668], "kinetic_energy_percent": {"O": 94}}, {"branches": 2, "range_cm-1": [730, 781], "kinetic_energy_percent": {"O": 96}}], "zero_point_energy_meV_per_atom": 54.0, "vibrational_free_energy_meV_per_atom": {"50 K": 53, "100 K": 50, "200 K": 36, "298 K": 14, "600 K": -94, "1000 K": -294}, "vibrational_entropy_J_per_K_mol_atoms": {"50 K": 3.0, "100 K": 8.6, "200 K": 18.3, "298 K": 25.9, "600 K": 41.5, "1000 K": 53.8}, "isochoric_heat_capacity_J_per_K_mol_atoms": {"50 K": 5.5, "100 K": 10.8, "200 K": 17.3, "298 K": 20.5, "600 K": 23.6, "1000 K": 24.4}, "isochoric_specific_heat_at_298_K_J_per_g_K": 0.314, "mean_on_site_force_constant_N_per_m": {"Ba": 63, "Ca": 180, "Ir": 733, "O": 169}, "rms_displacement_along_one_axis_at_298_K_Å": {"Ba": 0.1, "Ca": 0.072, "Ir": 0.065, "O": 0.106}, "rms_displacement_along_one_axis_at_0_K_Å": {"Ba": 0.04, "Ca": 0.042, "Ir": 0.027, "O": 0.062}, "rms_displacement_by_axis_at_298_K_Å": {"Ba": {"a": 0.096, "b": 0.096, "c": 0.109}, "Ca": {"a": 0.072, "b": 0.073, "c": 0.072}, "Ir": {"a": 0.066, "b": 0.066, "c": 0.062}, "O": {"a": 0.106, "b": 0.106, "c": 0.104}}}, "ground_state": {"method": "r²SCAN", "program": "dft", "energy_above_hull_meV_per_atom": 8, "magnetic_order": "antiferromagnetic"}, "notes_on_the_results": {"notes": ["The zone's boundary is listed only where a wave doubles the cell. The softest mode there has 38% of its kinetic energy on Ba, 36% on Ir and 22% on O. O moves furthest.", "It's calculated as a metal, without LO–TO splitting, so if the real crystal has a gap, the top of each band of modes may be too low.", "The forces are those of its calculated antiferromagnetic order at 0 K.", "The remaining notes are on the crystal's structure and ground state.", "Another structure of this formula, one from the Materials Project in space group P-3m1, lies 5 meV per atom below the crystal.", "In its magnetic order, a distortion strains the crystal by up to 0.5% and shifts atoms by up to 0.06 Å, which is averaged out in the structure that is given.", "Spin–orbit coupling takes the ground state's density of states at the Fermi level from 0.22 to 0.52 per eV per atom. So large a change may come from a sharp peak, and is then unreliable.", "By the formula's charges, its Ir has four 5d electrons, and in an octahedron spin–orbit coupling usually leaves such an ion with no moment (J = 0). So the real crystal may well have no moments on Ir, and no order of them. In our tests K₂OsBr₆ and Ba₂YIrO₆ kept their moments even with the coupling, though both are really non-magnetic (Warzanowski et al., doi:10.1103/PhysRevB.108.125120, 2023; and Hammerath et al., arXiv:1707.06027, 2017)."]}, "run_times": {"this_property": ["r²SCAN single point, 229 runs (spin-polarised): from 80 s (60 atoms, 48 k-points) to 14 min (120 atoms, 60 k-points) on 16 vCPUs, summing to 20 h.", "r²SCAN single point, 11 runs (120 atoms, 60 k-points, spin-polarised): 6.1 to 9.2 min each on 32 vCPUs (AMD EPYC), summing to 80 min.", "phonopy, phonon spectrum and thermal properties from given force constants (30 atoms): 2 s on 4 vCPUs (AMD EPYC).", "phonopy, phonon density of states from given force constants (30 atoms): 2 s on 4 vCPUs (AMD EPYC).", "phonopy, phonon dispersion from given force constants (30 atoms): 1 s on 4 vCPUs (AMD EPYC).", "Together these used 359 vCPU-hours."]}}